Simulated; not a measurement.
{"formula": "ScFe3B2", "space_group": "P6/mmm", "property": "orbital make-up of the electronic states", "method": {"name": "r²SCAN, with Löwdin's projections of the states", "program": "our DFT code", "known_error": "In our tests on 61 crystals, our DFT code and VASP agreed within 0.05 eV on a centre and 1 point on a share nine times in ten, but another choice of orbitals often changes a share by 10 to 60% of itself, and typically moves a centre by 0.1 eV, or by 0.3 for an early metal's d and 0.7 for a metal's p."}, "notes": ["Our DFT code projects the states on free atoms' orbitals, made orthogonal by Löwdin's method, and our own script averages over energy, so counts and shares are approximate.", "A shell's centre is the mean energy of the middle 80% of its filled states, over all its element's atoms, and its marks are the means around their 10% and 90% points. Its count includes its share of the bonds, so a formally empty shell has one too.", "Energies are from the Fermi level, and states are counted down to −12 eV, or −17 for Sc 3d and B 2p. A shell may have gaps between its marks, so its centre is a mean and needn't be a level. Weight in a distant band can pull a mark far out, and the centre too.", "Densities of states are of both spins, and are converged to about 5%, except beside narrow peaks and in dips. Those at the Fermi level are averaged over about 0.1 eV, so beside a steep edge they take in its tail.", "The rest of the states lies in shells that aren't named, such as most elements' outer s, or in no orbital, as between the atoms. Most metals' empty p shells aren't projected on, so their neighbours' counts and shares take in part of that weight.", "The d shell of Sc is wide enough to take in part of the neighbours' states, so its weight in the filled states and at the Fermi level can be too high.", "The remaining notes are on the crystal's structure and ground state.", "r²SCAN puts the magnetic metals Cr, Fe and Co too low in energy beside many of their compounds, so one that has been made can seem unstable, most of all where that element is among its competing phases.", "r²SCAN can give a metal moments that are too large, or that the real one lacks, and can choose the wrong order."], "caution": "The crystal's structure or ground state is in some doubt; see the notes after the results.", "structure": {"cell": {"a": 4.84, "c": 3.163}, "sites": [["Sc", "1a", 0, 0, 0], ["Fe", "3g", 0.5, 0, 0.5], ["B", "2c", "1/3", "2/3", 0]], "relaxed_in": "r²SCAN", "starting_structure": "a calculated one, made by putting other elements into a structure from the Materials Project or the Crystallography Open Database and relaxing it with the learned potential PET-OMat"}, "values": {"filled_shells": {"Sc 3d": {"electrons_per_atom": 1.9, "centre_eV": -2.35, "lower_mark_eV": -6.3, "upper_mark_eV": -0.6}, "Fe 3d": {"electrons_per_atom": 6.8, "centre_eV": -2.82, "lower_mark_eV": -5.1, "upper_mark_eV": -0.9}, "B 2p": {"electrons_per_atom": 2.7, "centre_eV": -3.97, "lower_mark_eV": -6.7, "upper_mark_eV": -1.3}}, "states_at_the_fermi_level_per_eV_per_atom": 0.41, "mean_states_per_eV_per_atom_in_ranges_from_the_fermi_level": {"−1.5 to 0 eV": 0.57, "−0.3 to 0 eV": 0.39, "0 to 0.3 eV": 0.5, "0 to 1.5 eV": 0.76}, "shares_at_the_fermi_level_percent": {"Fe 3d": 77, "B 2p": 11, "Sc 3d": 7, "the rest": 5}, "states_at_the_fermi_level_per_eV_per_atom_of_its_element": {"Sc 3d": 0.18, "Fe 3d": 0.62, "B 2p": 0.13}}, "ground_state": {"method": "r²SCAN", "program": "our DFT code", "energy_above_hull_meV_per_atom": 158, "magnetic_order": "ferromagnetic", "kind_of_order_is_decided_in_this_method": false}, "notes_on_the_results": {"notes": ["Within 1.5 eV of the Fermi level the density of states, per eV and atom and averaged over about 0.1 eV, is highest (0.96) at +0.85 eV. Within 1.5 eV of the Fermi level it is lowest (0.39) at −0.20 eV.", "The remaining notes are on the crystal's structure and ground state.", "The magnetic order is undecided, since the lowest states are too close to rank with confidence."]}, "run_times": {"this_property": ["Our DFT code, r²SCAN single point with density of states (6 atoms, 891 k-points, 5,376-point k-mesh for the density of states, spin-polarised): 17 s on 16 vCPUs (AMD EPYC)."]}}